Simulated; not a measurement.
{"formula": "Nb3CSb", "space_group": "Cmcm", "property": "optical response and colour of a metal", "method": {"name": "r²SCAN", "program": "dft", "known_error": "In our tests on 21 metals, its reflectance near 633 nm missed the measured one by 4 percentage points in the median, but by 19 to 28 in copper, TiN and AuAl₂, and in an earlier test by 38 in VN."}, "notes": ["The spectrum is that of independent particles, without local fields or spin–orbit coupling. The free electrons' damping isn't calculated, but taken as 0.1 eV. The transitions between bands are smeared by 0.1 eV, and their lifetimes, which would smooth peaks and dips, are left out.", "A reflectance is a flat surface's at normal incidence, and the colour is that of its mirror reflection in daylight. They and ε are means over polarisations. The film is free-standing and has that mean ε, and the sunlight is AM1.5G. The sphere is far smaller than the wavelength, and a value for a range is a mean over photon energy.", "The lowest plasmon is taken as the first energy at which ε₁ rises through zero with an ε₂ under 2, or under 5 if that zero is sharp. The strongest peak of energy loss can lie far higher. Over 8 eV ε₁ often grazes zero, so the plasmon can be many eV wide, and another zero could have counted. Its energy hasn't been tested against measurement."], "values": {"unscreened_plasma_energy_of_free_electrons_eV": 3.66, "least_unscreened_plasma_energy_over_polarisations_eV": 3.03, "polarisation_of_plasmon_and_onset": "along a", "lowest_plasmon_eV": 19.91, "interband_onset_eV": null, "reflectance_percent": {"450 nm": 51, "550 nm": 52, "633 nm": 51, "650 nm": 52}, "permittivity_at_633_nm": {"ε1": 2.9, "ε2": 20}, "interband_ε2": {"0.5 eV": 70, "0.75 eV": 52, "1 eV": 40, "1.25 eV": 34, "1.5 eV": 27, "2 eV": 20, "3 eV": 15, "5 eV": 12}, "colour_CIELAB": {"L*": 77, "a*": -1, "b*": 1, "C*": 1}, "sunlight_absorbed_by_an_opaque_piece_percent": 42, "daylight_through_a_10_nm_film_percent": 22, "width_of_hyperbolic_range_eV": 0.0, "absorption_of_a_small_sphere_in_water_um2_per_um3": {"400 to 700 nm": 13, "700 to 1350 nm": 4.9}, "mean_interband_ε2_from_800_to_2500_nm": 43}, "structure": {"cell": {"a": 3.397, "b": 11.411, "c": 8.454}, "sites": [["Nb", "4c", 0, 0.0352, 0.25], ["Nb", "8f", 0, 0.3799, 0.049], ["C", "4a", 0, 0, 0], ["Sb", "4c", 0, 0.7396, 0.25]], "relaxed_in": "r²SCAN", "starting_structure": "a calculated one from the Open Quantum Materials Database"}, "ground_state": {"method": "r²SCAN", "program": "dft", "energy_above_hull_meV_per_atom": 64, "magnetic_order": "none"}, "notes_on_the_results": {"notes": ["The free electrons' plasma energy is 3.66 eV (4.0 along a, 3.0 along b and 3.9 along c). The plasmon is given for light polarised along a, where the crystal conducts best. That polarisation's ε₁ first rises through zero at 2.40 eV, but with an ε₂ of 15 that is too damped to count as a plasmon. The lowest zero that is sharp, or has little loss, is the plasmon at 19.91 eV.", "For light polarised along a, the ε₂ of the transitions between bands is already over 1 at 0.3 eV, the lowest energy that is looked at, so no onset is given. A clear window, in which it stays under 1 just above the plasmon, is looked for only where the plasmon lies under 5 eV.", "At 633 nm, by axis, ε is −0.43 + 19i along a, 4.1 + 17i along b and 5.1 + 23i along c. Depending on the polarisation, it reflects 53% along a, 48% along b and 53% along c, a contrast of 5 points.", "The absorption of a small sphere of it in water has no strong, clear peak between 0.5 and 5 eV, but rises to 43 μm² per μm³ by 5 eV. The sphere's plasmon needs ε₁ near −3.5 and a small ε₂.", "From 4.80 eV to 6.12 eV, ε₁ is negative for one polarisation and positive for another, and that is the widest of several such stretches. But to count as hyperbolic it has to be larger in size than ε₂ in both, and no such range is 0.05 eV wide. Within that stretch it comes nearest at 5.54 eV, where ε is 1.8 + 10i along a, −1.8 + 11i along b and −0.17 + 11i along c."]}, "run_times": {"this_property": ["r²SCAN single point with independent-particle optics (10 atoms, 432 k-points, 216-point k-mesh for the optics, 140 bands, k·p interpolation between the k-points): 2.7 min on 4 vCPUs (Intel Xeon)."]}}